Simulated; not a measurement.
{"formula": "ZnPdF6", "space_group": "R-3", "property": "spin–orbit splittings at the band edges", "method": {"name": "r²SCAN with spin–orbit coupling", "program": "dft", "known_error": "In our tests on 11 semiconductors with no atom heavier than tellurium, r²SCAN's split-off energies were typically 5% under the measured ones (in Carrier and Wei, arXiv:cond-mat/0403409), while its gaps are usually too narrow, and its spin splittings have had only one test against measurement (Sakano et al., arXiv:1205.3005)."}, "notes": ["The bands, and so the gap, were made self-consistent with spin–orbit coupling, with no atom moved.", "The crystal has an inversion, which with time reversal keeps every level twofold, so no band's spins are split.", "Coordinates of k are in the reciprocal axes of the conventional cell.", "The remaining notes are on the crystal's structure and ground state.", "In our tests on compounds of Rh, Ir, Pd, Pt or Au with oxygen or a halogen, the gap in r²SCAN was typically 30 to 50% narrower than HSE06's, which may itself be too wide."], "structure": {"cell": {"a": 4.953, "c": 13.65}, "sites": [["Zn", "3a", 0, 0, 0], ["Pd", "3b", 0, 0, 0.5], ["F", "18f", 0.0102, 0.3594, 0.2485]], "relaxed_in": "r²SCAN", "starting_structure": "a measured one from the Crystallography Open Database"}, "values": {"r²SCAN_gap_without_the_coupling_eV": 2.16, "r²SCAN_gap_with_the_coupling_eV": 2.15, "valence_top_at": "zone-boundary point k = (0, 0.5, 1)", "conduction_bottom_at": "zone-boundary point k = (0, 0.5, 1)", "valence_spin_splitting_meV": 0, "valence_spin_splitting_coefficient_α_eV_Å": 0, "conduction_spin_splitting_meV": 0, "conduction_spin_splitting_coefficient_α_eV_Å": 0}, "ground_state": {"method": "r²SCAN", "program": "dft", "energy_above_hull_meV_per_atom": 0, "magnetic_order": "none"}, "notes_on_the_results": {"notes": ["Without the coupling, neither edge is a threefold level that lies clear of the other bands, so no split-off energy is given."]}, "run_times": {"this_property": ["r²SCAN+SOC single point with band energies (8 atoms, 100 k-points, with a search for the band edges): 16 s on 16 vCPUs (AMD EPYC)."]}}